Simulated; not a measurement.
{"formula": "TaWO4", "space_group": "Cmmm", "property": "magnetic ordering temperature, exchange couplings and magnons", "method": {"name": "r²SCAN linear response, with a classical Monte Carlo", "program": "The DFT code and UppASD 6.0.2", "known_error": "On insulators it came within a fifth of the measured ordering temperature for 10 of 16 in our first test, but within a quarter for only 3 of 11 in a second, where it gave 0.5 to 5 times the measured one."}, "notes": ["The spins are turned slightly, with all the electrons free to relax, and the energy is mapped on E = −Σ J e·e over pairs of unit vectors, so a positive J favours parallel spins.", "The response is on a k-mesh of 800 points, with 132 empty bands and a smearing of 0.1 eV.", "The response leaves out the U with which the crystal was relaxed.", "The Curie–Weiss temperature is much rougher than an ordering temperature, and can have the wrong sign where couplings compete.", "The values leave out spin–orbit coupling.", "The remaining notes are on the crystal's structure and ground state.", "The gap in r²SCAN+U may be too narrow, but a U on Mo or W can also open a gap in a crystal that is really a metal.", "The magnetic orders were compared without spin–orbit coupling, which is strong on W, and can change which is lowest.", "r²SCAN+U can choose the wrong magnetic order, or give one to a crystal that really has none."], "caution": "Some of these results are doubtful; see the notes after them.", "values": {"neel_temperature_K": null}, "structure": {"cell": {"a": 6.777, "b": 6.823, "c": 3.116}, "sites": [["Ta", "2a", 0, 0, 0], ["W", "2c", 0.5, 0, 0.5], ["O", "4g", 0.2887, 0, 0], ["O", "4j", 0, 0.1869, 0.5]], "relaxed_in": "r²SCAN+U (U = 3 eV on W)", "starting_structure": "a calculated one from the Alexandria database"}, "ground_state": {"method": "r²SCAN+U", "program": "dft", "energy_above_hull_meV_per_atom": 76, "magnetic_order": "antiferromagnetic"}, "notes_on_the_results": {"notes": ["Since this calculation closes the gap, none of the figures below is given as a value.", "In this calculation it is a metal, although the ground state has a gap, so what follows are a metal's couplings and may be far from the insulator's. Its spins are W 2.67 μB, with what they induce around them.", "The chief couplings in meV, each with the first atom's number of such neighbours and how their spins lie: W–W −77.8 (2 at 3.12 Å, opposed), +5.2 (4 at 4.81 Å, parallel), −6.2 (2 at 6.78 Å, parallel), +4.8 (2 at 6.82 Å, parallel), −3.8 (4 at 7.46 Å, opposed), +2.3 (4 at 7.50 Å, opposed).", "All of one atom's couplings add up to: W +174 meV. In such a sum each counts as positive where it favours this order. The model fades them out between 7 and 14 Å, and each sum is of the faded ones, though the chief couplings are given whole. In the model, parallel spins lie 155 meV per spin above this order, with the structure held.", "In the model this order is stable against every small turn, so no spiral, canting or other order lies lower.", "In a classical Monte Carlo (UppASD) it orders at 276 K, against 673 K in mean field. The Curie–Weiss temperature is −529 K.", "Magnons, by UppASD's linear spin-wave theory without anisotropy: their band is 159 meV wide, and long waves travel at 55 km/s in the fastest direction and 20 in the slowest. The higher magnons would be broadened by the electrons' spin flips.", "The remaining notes are on the crystal's structure and ground state.", "Two compounds that might be among its lowest competing phases, W₈O₂₁ (from the Materials Project, space group Pbam, with 116 atoms in its primitive cell) and W₂₅O₇₃ (from the Materials Project, space group P2/c, with 196 atoms in its primitive cell), went uncalculated, so the energy above the hull may be too low.", "The lowest calculated mixture of competing phases rests on the fitted energy of W, with which that metal's compounds are usually off by 0.1 eV for each of its atoms, and seldom by over 0.3. Alloys and other metal-rich compounds of W are left out in r²SCAN+U, and one of them might lower the mixture.", "A U works against bonds between atoms of Mo or W, and favours moments in their place: in our tests with r²SCAN, it removed the pairs of MoO₂'s measured structure, and took the real La₂Mo₂O₇ from 9 to 67 meV per atom above the hull. Here such atoms have moments and lie near enough to bond, so those moments, the structure and any gap may be false, and the crystal may seem more stable than it is."]}, "run_times": {"this_property": ["r²SCAN single point (12 atoms, 96 k-points, spin-polarised, light settings): 19 s on 4 vCPUs (AMD EPYC).", "r²SCAN single point with exchange couplings (12 atoms, 800 k-points, spin-polarised): 15 min on 16 vCPUs (AMD EPYC).", "UppASD, classical Heisenberg Monte Carlo temperature scan with the model's ground state and spin waves (2 spins and 152 couplings per cell, supercells of some thousands of spins): 15 s on 16 vCPUs (Intel Xeon).", "Together these used 4.2 vCPU-hours."]}}